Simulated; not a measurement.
{"material": "amorphous Al₇₄Zr₁₄Hf₁₂ oxynitride with 50% N", "family": "amorphous high-κ oxides", "design": {"base": "Al", "second": "Zr", "second_percent": 14, "third": "Hf", "third_percent": 12, "fourth": null, "fourth_percent": 0, "nitrogen": 50}, "nominal_atomic_percent": {"Al": 32.12, "Hf": 5.21, "N": 28.3, "O": 28.3, "Zr": 6.08}, "method": "One cell of this glass, which learned potentials quenched from the melt and DFT then relaxed. One cell's values scatter about the glass's. Springs kept the hot anions from pairing. So fast a quench leaves more disorder than a real glass has, and the composition may really crystallise or unmix. VASP then calculated the cells in r²SCAN+rVV10 at one k-point, without spin. A cell counts as relaxed if no force is over 0.15 eV/Å. A learned potential proposes how the ions follow a strain or a field, and directions in which it slides are pinned. That can leave one cell's modulus a fifth too high. The moduli are Voigt's averages, an upper bound. Neighbours are counted within 1.32 times the cation's usual distance to its three nearest anions, and their means are over the cations. The mean bond length averages each kind of bond's median. The formation energy is from the elements' crystals and molecules, whose runs had their own cutoff and k-meshes, with no correction. The electrons' responses are plain r²SCAN's. The spectrum is of independent electrons on a finer mesh, with the empty bands raised by HSE06's shift. Tauc's line is fitted where α is 30,000 to 200,000 per cm, and no gap is given where it ends well below the cells' lowest transitions. The index is at 633 nm, from ε∞ in a finite field, with that spectrum's dispersion.", "check_against_measurements": {"summary": "Against measurements on dense films and bulk glasses of oxides and oxynitrides, this method's mean error, and its root-mean-square error in a change, were: density 1% low and 5% (45 cases); Young's modulus 18% low and 21% (29 cases); index 1% high and 3% (34 cases); dielectric constant κ 3% low and 37% (76 cases); Tauc gap 13% low and 23% (31 cases, and 1 with no value). Over amorphous materials of all sorts, they were 1% high and 2% for 50 bond lengths, and 1% high and 13% for 53 coordination numbers. No formation energy or thermal conductivity was compared.", "properties": {"density": {"bar": "met", "least_change_taken_as_resolved": "12%"}, "Young's modulus": {"bar": "missed, with an error in a change of 21% (23% among films), against a bar of 11% and 64% for predicting no change", "least_change_taken_as_resolved": "26%"}, "refractive index": {"bar": "missed, with an error in a change of 4.1% among films, against a bar of 3.5% and 19% for predicting no change", "least_change_taken_as_resolved": "7%"}, "dielectric constant κ": {"bar": "missed, with an error in a change of 37% (45% among films), against a bar of 15% and 90% for predicting no change", "least_change_taken_as_resolved": "57%"}, "Tauc gap": {"bar": "missed, with an error in a change of 23%, against a bar of 9% and 39% for predicting no change", "least_change_taken_as_resolved": "26%"}, "mean bond length": {"bar": "missed, with an error in a change of 2.7% among films, against a bar of 2% and 22% for predicting no change", "least_change_taken_as_resolved": "4%"}, "mean coordination number": {"bar": "missed, with an error in a change of 13% (15% among films), against a bar of 10% and 69% for predicting no change", "least_change_taken_as_resolved": "17%"}}}, "atoms_in_the_cell": {"Al": 30, "Hf": 6, "N": 28, "O": 27, "Zr": 6}, "density_g_per_cm3": 4.672, "youngs_modulus_gpa": 152.669, "mean_coordination": 4.476, "mean_bond_length_angstrom": 1.959, "formation_energy_ev_per_atom": -2.329, "bulk_modulus_gpa": 121.842, "shear_modulus_gpa": 59.121, "failures": [], "structure_from_the_learned_potential": {"cubic_cell_side_angstrom": 10.486, "positions_angstrom": {"Al": [[8.024, 7.926, 6.092], [0.578, 6.307, 3.462], [2.62, 7.662, 7.727], [8.391, 5.779, 10.042], [8.772, 2.844, 9.686], [2.778, 3.007, 3.636], [0.789, 6.755, 9.847], [0.094, 7.305, 6.406], [5.587, 2.042, 3.057], [7.588, 0.0, 2.076], [8.639, 8.366, 3.008], [5.128, 2.543, 9.047], [1.849, 9.632, 0.346], [4.506, 9.975, 9.722], [7.794, 8.876, 10.19], [10.346, 3.597, 4.316], [1.819, 4.815, 6.123], [6.903, 3.911, 7.861], [2.259, 1.683, 9.354], [9.22, 4.69, 7.056], [2.773, 7.536, 4.857], [3.713, 2.461, 0.764], [0.507, 2.372, 7.33], [4.827, 1.784, 6.072], [8.381, 5.87, 4.59], [7.677, 2.453, 5.199], [1.001, 9.204, 2.95], [3.442, 5.164, 9.338], [5.385, 5.153, 0.74], [2.071, 10.442, 5.567]], "Hf": [[5.811, 7.265, 8.686], [10.105, 1.552, 2.146], [8.053, 4.058, 2.287], [3.447, 7.155, 1.529], [9.636, 0.235, 5.227], [4.523, 4.991, 6.331]], "N": [[7.547, 7.254, 9.56], [8.872, 9.826, 9.073], [4.494, 6.539, 10.19], [0.78, 7.6, 8.191], [8.567, 4.486, 8.761], [9.003, 2.327, 3.895], [1.075, 3.042, 3.012], [9.654, 5.128, 3.47], [4.028, 1.265, 9.773], [8.986, 6.318, 6.291], [3.023, 5.709, 7.526], [4.098, 8.693, 8.367], [9.598, 8.941, 6.183], [0.691, 0.727, 6.557], [2.628, 8.469, 3.217], [4.546, 7.017, 5.284], [3.174, 3.905, 5.154], [7.013, 2.318, 9.083], [3.825, 0.416, 5.066], [1.292, 6.431, 5.185], [2.506, 8.764, 6.215], [5.112, 3.188, 7.288], [3.845, 1.958, 2.541], [9.537, 3.269, 0.949], [4.585, 5.649, 2.311], [7.649, 7.569, 4.258], [0.2, 3.849, 6.203], [4.486, 3.85, 10.248]], "O": [[9.987, 6.015, 0.298], [1.749, 5.881, 2.217], [3.577, 9.608, 0.802], [5.986, 2.274, 4.755], [6.525, 2.922, 1.965], [8.835, 10.128, 3.363], [5.533, 0.479, 7.143], [8.059, 1.035, 6.223], [6.271, 9.776, 9.743], [1.545, 0.041, 9.376], [6.076, 5.56, 7.664], [8.54, 0.969, 1.059], [1.817, 5.286, 10.017], [6.992, 4.969, 3.93], [6.594, 8.451, 6.969], [0.934, 0.008, 4.129], [1.668, 7.914, 0.357], [10.326, 7.889, 2.99], [9.782, 1.928, 8.557], [7.854, 8.819, 1.481], [1.924, 2.588, 0.404], [2.025, 2.76, 8.062], [5.088, 8.318, 2.509], [7.84, 3.777, 6.31], [0.829, 10.329, 1.586], [7.219, 5.221, 0.857], [6.042, 0.327, 2.778]], "Zr": [[4.689, 9.215, 6.424], [7.41, 0.522, 8.184], [0.065, 9.731, 8.083], [5.707, 6.714, 3.627], [0.858, 4.319, 1.135], [4.066, 10.055, 2.93]]}}, "structure_relaxed_by_dft": {"cubic_cell_side_angstrom": 10.494, "positions_angstrom": {"Al": [[8.031, 7.937, 6.102], [0.572, 6.312, 3.464], [2.618, 7.668, 7.739], [8.392, 5.781, 10.046], [8.786, 2.84, 9.697], [2.775, 3.006, 3.637], [0.783, 6.762, 9.86], [0.092, 7.308, 6.413], [5.591, 2.028, 3.068], [7.598, 10.492, 2.081], [8.648, 8.367, 3.012], [5.135, 2.546, 9.041], [1.848, 9.635, 0.34], [4.505, 9.973, 9.729], [7.806, 8.888, 10.196], [10.347, 3.601, 4.325], [1.827, 4.834, 6.117], [6.911, 3.912, 7.86], [2.265, 1.672, 9.365], [9.235, 4.692, 7.068], [2.772, 7.548, 4.856], [3.727, 2.462, 0.759], [0.535, 2.377, 7.338], [4.819, 1.796, 6.074], [8.381, 5.867, 4.61], [7.686, 2.448, 5.216], [0.996, 9.217, 2.951], [3.441, 5.165, 9.336], [5.379, 5.176, 0.727], [2.069, 10.452, 5.562]], "Hf": [[5.818, 7.275, 8.693], [10.128, 1.552, 2.162], [8.05, 4.072, 2.292], [3.443, 7.168, 1.531], [9.637, 0.237, 5.232], [4.529, 4.998, 6.323]], "N": [[7.566, 7.266, 9.55], [8.87, 9.847, 9.067], [4.49, 6.544, 10.187], [0.78, 7.609, 8.199], [8.567, 4.486, 8.768], [9.015, 2.32, 3.912], [1.071, 3.056, 3.014], [9.65, 5.137, 3.482], [4.041, 1.261, 9.779], [8.994, 6.326, 6.303], [3.026, 5.719, 7.52], [4.088, 8.704, 8.38], [9.607, 8.95, 6.196], [0.689, 0.724, 6.557], [2.629, 8.489, 3.226], [4.546, 7.031, 5.283], [3.186, 3.903, 5.16], [7.025, 2.321, 9.075], [3.824, 0.421, 5.073], [1.293, 6.44, 5.185], [2.506, 8.773, 6.218], [5.145, 3.2, 7.281], [3.846, 1.955, 2.538], [9.542, 3.275, 0.96], [4.582, 5.646, 2.314], [7.659, 7.568, 4.268], [0.214, 3.855, 6.212], [4.498, 3.853, 10.246]], "O": [[9.987, 6.015, 0.298], [1.744, 5.895, 2.218], [3.577, 9.603, 0.796], [5.998, 2.251, 4.764], [6.549, 2.902, 1.987], [8.838, 10.127, 3.374], [5.505, 0.492, 7.166], [8.069, 1.032, 6.249], [6.27, 9.765, 9.749], [1.555, 0.031, 9.378], [6.075, 5.567, 7.675], [8.565, 0.962, 1.069], [1.815, 5.295, 10.016], [6.987, 4.972, 3.949], [6.595, 8.476, 6.969], [0.923, 0.014, 4.129], [1.658, 7.92, 0.364], [10.337, 7.897, 3.0], [9.848, 1.956, 8.592], [7.863, 8.821, 1.482], [1.932, 2.593, 0.402], [2.071, 2.736, 8.053], [5.068, 8.309, 2.496], [7.861, 3.781, 6.315], [0.836, 10.338, 1.584], [7.217, 5.227, 0.853], [6.041, 0.309, 2.78]], "Zr": [[4.674, 9.236, 6.44], [7.384, 0.517, 8.193], [0.06, 9.746, 8.082], [5.715, 6.724, 3.623], [0.855, 4.321, 1.128], [4.059, 10.07, 2.921]]}}, "run_times": ["melt and quench on the learned potential PET-MAD-S 1.6 (with VASP's single points, to correct its pressure), 6 runs (97 to 99 atoms): 4,768 to 5,236 s each on 4 vCPUs (AMD EPYC).", "r²SCAN+rVV10 relaxation in VASP, 6 runs (97 to 99 atoms): 202 to 486 s each on 16 vCPUs (AMD EPYC, Intel Xeon).", "r²SCAN response to a field in VASP, 4 runs (99 atoms): 1,154 to 1,724 s each on 16 vCPUs (AMD EPYC).", "r²SCAN+rVV10 force constants in VASP, 4 runs (99 atoms): 401 to 643 s each on 16 vCPUs (AMD EPYC, Intel Xeon).", "r²SCAN+rVV10 elastic constants in VASP, 6 runs (97 to 99 atoms): 644 to 1,126 s each on 16 vCPUs (AMD EPYC, Intel Xeon).", "HSE06 levels in VASP, 4 runs (99 atoms): 113 to 175 s each on 16 vCPUs (AMD EPYC, Intel Xeon).", "r²SCAN optical spectrum in VASP, 4 runs (99 atoms): 513 to 657 s each on 16 vCPUs (AMD EPYC)."]}